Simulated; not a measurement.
{"formula": "Mg16MnAl12", "space_group": "R3m", "property": "electric field gradients and quadrupole couplings", "method": {"name": "r²SCAN", "program": "dft", "known_error": "In our tests on 74 crystals, none a known magnet or with a U, 83 quadrupole couplings lay typically 10% from the measured ones, but small ones can be far off, and in four salts with nearly degenerate d orbitals Fe's Mössbauer splittings were mostly 1.6 to 3 times too large."}, "notes": ["The gradients are for atoms at rest. Vzz is the tensor's principal value of largest size. A coupling is the size of eQVzz/h, for the isotope's tabulated quadrupole moment Q (Stone, IAEA, INDC(NDS)-0833, 2021). A site's number counts its element's sites in the structure's order.", "The remaining notes are on the crystal's structure and ground state.", "r²SCAN can give a metal moments that are too large, or that the real one lacks, and can choose the wrong order."], "caution": "Some of these results are doubtful; see the notes after them.", "values": {"sites": {"Mg1": {"Vzz_1e21_V_per_m2": -0.5, "asymmetry": 0.04, "isotope": "25Mg", "quadrupole_coupling_size_MHz": 2.43, "highest_NQR_line_MHz": 0.729}, "Mg2": {"Vzz_1e21_V_per_m2": -0.3, "asymmetry": 0.92, "isotope": "25Mg", "quadrupole_coupling_size_MHz": 1.46, "highest_NQR_line_MHz": 0.392}, "Mg3": {"Vzz_1e21_V_per_m2": 0.15, "asymmetry": 0.03, "isotope": "25Mg", "quadrupole_coupling_size_MHz": 0.714, "highest_NQR_line_MHz": 0.214}, "Mg4": {"Vzz_1e21_V_per_m2": 0.45, "asymmetry": 0.67, "isotope": "25Mg", "quadrupole_coupling_size_MHz": 2.16, "highest_NQR_line_MHz": 0.603}, "Mg5": {"Vzz_1e21_V_per_m2": -0.45, "asymmetry": 0.85, "isotope": "25Mg", "quadrupole_coupling_size_MHz": 2.16, "highest_NQR_line_MHz": 0.586}, "Mn": {"Vzz_1e21_V_per_m2": 2.18, "asymmetry": 0.0, "isotope": "55Mn", "quadrupole_coupling_size_MHz": 17.4, "highest_NQR_line_MHz": 5.22}, "Al1": {"Vzz_1e21_V_per_m2": -0.21, "asymmetry": 0.01, "isotope": "27Al", "quadrupole_coupling_size_MHz": 0.751, "highest_NQR_line_MHz": 0.225}, "Al2": {"Vzz_1e21_V_per_m2": -0.14, "asymmetry": 0.03, "Vzz_axis": "towards a neighbouring Mg", "isotope": "27Al", "quadrupole_coupling_size_MHz": 0.508, "highest_NQR_line_MHz": 0.152}, "Al3": {"Vzz_1e21_V_per_m2": -0.42, "asymmetry": 0.47, "Vzz_axis": "at right angles to c", "isotope": "27Al", "quadrupole_coupling_size_MHz": 1.48, "highest_NQR_line_MHz": 0.427}}}, "structure": {"cell": {"a": 14.661, "c": 9.098}, "sites": [["Mg", "3a", 0, 0, 0], ["Mg", "9b", 0.1006, 0.8994, 0.4964], ["Mg", "9b", 0.1161, 0.8839, 0.8894], ["Mg", "9b", 0.2008, 0.7992, 0.12], ["Mg", "18c", 0.0384, 0.3602, 0.3651], ["Mn", "3a", 0, 0, 0.315], ["Al", "9b", 0.2089, 0.7911, 0.6084], ["Al", "9b", 0.271, 0.729, 0.3716], ["Al", "18c", 0.001, 0.1824, 0.1884]], "relaxed_in": "r²SCAN", "starting_structure": "a calculated one from the Alexandria database"}, "ground_state": {"method": "r²SCAN", "program": "dft", "energy_above_hull_meV_per_atom": 35, "magnetic_order": "antiferromagnetic"}, "notes_on_the_results": {"notes": ["At Al1, a coarser mesh of k-points changes the gradient by 17%.", "At Al2, a coarser mesh of k-points changes the gradient by 22%.", "At Al3, a coarser mesh of k-points changes the gradient by 12%.", "By Löwdin's projections, Al1's p orbital along the axis of Vzz holds 1.13 electrons, and the two across it 0.98 each on average; Al2's p orbital along the axis of Vzz holds 1.12 electrons, and the two across it 0.98 each on average; Al3's p orbital along the axis of Vzz holds 1.11 electrons, and the two across it 0.97 each on average. These counts move charge from anions to cations, so they compare only between sites with like neighbours, and to about 0.03 electron. In our tests an imbalance of under 0.2 electron followed the gradient poorly.", "At Mg1, Mg2, Mg3, Mg4, Mg5 and Mn, a coarser mesh of k-points may change the gradient by up to a quarter, or by 0.04 × 10²¹ V/m² where it is small.", "The gradients are those of the magnetic state, whose order, uneven filling of the orbitals or slight distortion can give a site a gradient or an asymmetry that the structure's symmetry forbids. Where it makes a site's atoms differ, the largest is given. Vzz runs from −0.21 to −0.19 at Al1, from −0.143 to −0.136 at Al2, from −0.42 to −0.40 at Al3, from +0.43 to +0.45 at Mg4 and from −0.45 to −0.42 at Mg5. An NQR line leaves out the hyperfine field of that order, which would split it.", "Where the asymmetry is near 1, Vzz's sign and axis say little."]}, "run_times": {"this_property": ["r²SCAN single point with electric field gradients, 2 runs (58 atoms, spin-polarised): 4.6 min (48 k-points) and 14 min (96 k-points) on 16 vCPUs (Intel Xeon).", "r²SCAN single point (58 atoms, 96 k-points, spin-polarised): 11 min on 16 vCPUs (Intel Xeon).", "Together these used 8.0 vCPU-hours."]}}